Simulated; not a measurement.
{"material": "amorphous SiO₂/largely crystalline HfO₂ with an oxide layer of 75% Eu and 25% Pr", "family": "dipole layers between amorphous silica and largely crystalline hafnia", "design": {"dopant": "Eu", "codopant": "Pr", "share": 25}, "added_cations_1e14_per_cm2": {"Eu": 5.44, "Pr": 1.81}, "method": "Learned potentials made this structure. NEP89 quenched the two films, and PET-MAD relaxed them, and then, with every mass set to 25 u, melted the middle of the stack at 5000 K, held it at 3200 K for 4.5 ps, cooled it to 1400 K in 9 ps and then to 100 K, and relaxed it. r²SCAN in VASP at 420 eV (PAW, Γ point, dipole correction) then relaxed it for up to 12 steps, towards 0.12 eV/Å. Atoms tagged 0 stayed where the potentials put them, and those tagged 2 moved as one body. A threshold shift is the vacuum step of a blank, which is the same stack with a layer of HfO₂, less this stack's. The learned potential is poor for open 4f shells, so it melted Y in place of Eu, and only the DFT relaxation tells the two apart. There Eu is trivalent, with its 4f electrons held in the core, so their levels are left out of the gap. The learned potential is poor for open 4f shells, so it melted La in place of Pr, and only the DFT relaxation tells the two apart. There Pr is trivalent, with its 4f electrons held in the core, so their levels are left out of the gap. Our DFT code has no PAW file of Eu, Gd or Yb with 4f in the core, so VASP calculated these cells. The undoped ones are our DFT code's.", "check_against_measurements": "This method missed its check: for six elements, differences between mean shifts were 0.32 V off, where 0.25 was allowed and predicting no change gives 0.44. That supports a large change's direction, and not its size. The other quantities are unchecked. No measured shift was compared for Eu. No measured shift was compared for Pr.", "limits": "There is no silicon channel, gate metal or fixed charge, and the layer was put at the interface by hand. The potentials have no explicit long-range electrostatics. PET-MAD's energies favour large dipoles more than r²SCAN's do, so it probably exaggerates differences between layers. The slab's free faces can set its gap. The melt's height is fixed by an assumed volume for each oxide, which the added thickness mostly repeats.", "note": "This is one small glass. Its step scatters from glass to glass by 0.6 to 1.2 V, depending on the layer, so only the mean of many is a prediction. A state's shares are of its weight inside VASP's PAW spheres, and another division would give other shares.", "caution": "Some of these results are doubtful; see the notes after them.", "zero_of_the_shifts": "The blank only adds HfO₂ to HfO₂, which should shift nothing, yet its vacuum step lies 0.26 ± 0.05 V from that of the stack with no layer, for an unknown cause. So the zero of these shifts is unsure by about that much, and those from the blank were mostly more negative than the measured ones.", "threshold_shift_of_all_cells_V": {"mean": -0.383, "standard_error": 0.066, "cells": 128, "mean_from_the_stack_with_no_layer": -0.118}, "r2SCAN": {"vacuum_step_hafnia_less_silica_eV": -0.553, "slab_gap_eV": 4.166, "highest_filled_state_shares": {"O": 0.9, "Si": 0.0, "Hf": 0.05, "Pr": 0.0, "Eu": 0.05}, "lowest_empty_state_shares": {"O": 0.15, "Si": 0.0, "Hf": 0.81, "Pr": 0.02, "Eu": 0.02}, "threshold_shift_V": -1.123, "largest_force_left_eV_per_angstrom": 0.1, "dopants": {"Eu": {"effective_coordination_number": 4.66, "oxygen_bond_angstrom": 2.289, "share_of_its_oxygens_on_Si": 0.39, "share_of_its_oxygens_on_Hf": 0.61}, "Pr": {"effective_coordination_number": 5.79, "oxygen_bond_angstrom": 2.454, "share_of_its_oxygens_on_Si": 0.0, "share_of_its_oxygens_on_Hf": 1.0}}, "Si_O_Si_bridges": 41, "oxygens_on_one_Si": 14, "O_O_bonds": 0}, "structure_from_the_learned_potentials": {"cell_angstrom": [10.5, 10.5, 29.0], "elements": "O O O O Si O O Si Si Si O O Si O O O O Si Si O O O O O Si Si O Si O O O O O Si Si Si O Si Si Si Si O O O O O O Si O O O O O O O O O O Si Si Si O O Si O O Si O O O Si O O O Hf O O Hf O O O Hf O O Hf O Hf Hf O O O O Hf Hf Hf O O O Hf Hf O O O O O O O Hf Hf Hf Hf O O Hf Hf O O O O Hf O O Hf Hf O Hf O Hf O O O Hf O O O O O O Hf O O O O O Pr O Eu Pr Eu O O O O O Eu O Eu O Eu O Eu O O O", "tags": "01001011111001110110111010011010100000000111001001101010000100000110111021211212122221222112111221122222221111111222111112112112121212122222121111111111111111111111", "positions_angstrom": [[6.782, 2.084, 7.258], [9.822, 8.678, 10.261], [2.41, 1.189, 8.056], [6.141, 0.869, 5.019], [8.473, 3.987, 11.885], [6.708, 7.78, 6.287], [2.619, 9.638, 16.3], [0.145, 1.068, 11.199], [9.928, 4.916, 9.509], [6.665, 8.063, 16.628], [4.34, 5.94, 9.951], [4.824, 8.987, 5.14], [7.979, 6.825, 6.705], [4.121, 3.348, 9.428], [6.786, 10.038, 12.235], [9.27, 6.253, 10.097], [10.348, 5.186, 7.94], [2.593, 0.327, 9.409], [8.674, 7.672, 9.639], [9.706, 1.882, 7.661], [1.503, 0.738, 10.47], [4.111, 4.059, 16.239], [8.909, 3.835, 10.275], [5.014, 4.557, 7.456], [4.825, 2.084, 10.184], [10.426, 5.354, 6.325], [1.465, 5.712, 5.873], [0.766, 4.098, 11.904], [2.28, 9.264, 9.022], [2.702, 5.34, 8.151], [0.847, 4.663, 10.333], [10.083, 3.88, 5.769], [0.515, 2.489, 11.934], [9.359, 0.531, 8.495], [7.016, 2.098, 5.646], [4.957, 0.007, 5.747], [5.346, 5.989, 5.197], [6.513, 0.741, 8.115], [1.21, 9.049, 7.779], [5.143, 7.518, 5.807], [9.977, 2.309, 6.114], [7.333, 8.046, 10.477], [10.377, 10.346, 12.243], [2.196, 8.751, 18.998], [9.336, 6.486, 5.83], [7.905, 10.429, 8.134], [3.971, 0.686, 10.082], [2.366, 6.455, 7.024], [0.948, 1.643, 5.78], [5.087, 2.426, 11.714], [6.199, 1.434, 9.539], [7.331, 5.355, 6.894], [0.784, 7.701, 12.309], [8.602, 1.874, 5.306], [1.883, 4.976, 12.639], [1.222, 7.476, 7.569], [6.362, 3.542, 5.245], [3.753, 7.246, 6.67], [2.174, 0.802, 6.46], [4.739, 7.718, 13.401], [5.979, 4.816, 6.175], [10.334, 9.829, 8.054], [5.356, 10.391, 7.344], [4.13, 4.898, 8.772], [1.809, 9.721, 6.431], [9.867, 4.643, 12.608], [7.286, 8.557, 12.051], [3.577, 0.885, 5.639], [9.485, 1.01, 10.054], [7.323, 5.021, 12.295], [10.15, 8.768, 11.873], [8.545, 7.534, 8.025], [7.659, 5.532, 22.155], [6.393, 9.031, 19.756], [2.407, 6.651, 22.451], [1.577, 2.029, 17.833], [2.114, 6.6, 15.622], [9.409, 1.399, 22.453], [7.925, 7.863, 17.683], [7.657, 8.058, 21.963], [9.798, 4.038, 19.074], [4.157, 4.067, 23.551], [4.149, 2.81, 21.968], [5.908, 8.023, 23.914], [2.407, 1.402, 22.453], [10.015, 3.809, 16.403], [5.909, 6.649, 22.446], [4.156, 9.316, 23.549], [2.41, 5.217, 23.981], [7.404, 9.008, 15.538], [4.47, 1.286, 17.516], [0.654, 8.057, 21.965], [4.462, 10.168, 16.032], [9.102, 9.66, 16.46], [5.582, 2.745, 16.457], [5.91, 5.215, 23.975], [0.655, 2.808, 21.97], [0.025, 9.24, 17.906], [3.982, 5.956, 16.039], [5.908, 1.4, 22.451], [9.408, 2.772, 23.923], [2.405, 8.024, 23.921], [5.907, 10.464, 23.978], [2.408, 10.466, 23.979], [4.157, 0.285, 22.159], [7.657, 2.808, 21.967], [7.608, 5.602, 18.779], [7.59, 7.4, 19.75], [7.752, 0.105, 19.812], [3.15, 2.359, 18.832], [4.034, 5.532, 19.63], [10.405, 8.082, 15.664], [9.588, 6.591, 20.39], [0.657, 9.313, 23.55], [7.658, 9.312, 23.548], [9.408, 10.462, 23.98], [8.656, 5.739, 14.937], [3.794, 6.507, 17.948], [2.388, 4.141, 19.57], [1.549, 8.161, 16.995], [2.283, 6.519, 20.404], [7.658, 0.283, 22.161], [0.684, 5.119, 19.927], [6.828, 5.615, 14.142], [9.407, 8.021, 23.917], [0.376, 8.253, 19.749], [6.111, 1.27, 20.297], [7.659, 4.066, 23.548], [6.122, 6.613, 16.077], [9.407, 5.215, 23.977], [8.228, 0.285, 17.925], [0.658, 4.064, 23.554], [2.786, 1.101, 20.26], [5.907, 2.775, 23.919], [9.491, 0.971, 15.755], [0.658, 0.281, 22.16], [0.66, 5.53, 22.161], [2.406, 2.774, 23.925], [9.41, 6.649, 22.448], [4.149, 8.06, 21.965], [9.148, 1.516, 20.227], [4.157, 5.534, 22.16], [5.756, 6.467, 20.351], [0.52, 6.576, 18.354], [4.162, 9.635, 19.854], [3.761, 7.869, 12.178], [2.613, 6.529, 11.114], [7.226, 3.544, 19.687], [8.734, 2.895, 15.094], [4.614, 8.877, 14.498], [9.057, 9.031, 20.052], [7.401, 2.964, 17.224], [6.554, 3.731, 14.76], [6.355, 7.539, 12.96], [9.16, 5.594, 17.292], [4.661, 6.194, 14.061], [0.272, 6.501, 14.162], [8.8, 8.27, 12.661], [6.344, 1.453, 13.011], [8.246, 2.586, 12.688], [10.012, 2.05, 17.973], [5.477, 1.228, 15.08], [5.39, 8.896, 17.241], [4.896, 3.815, 18.935]]}, "structure_after_r2SCAN": {"cell_angstrom": [10.5, 10.5, 29.0], "elements": "O O O O Si O O Si Si Si O O Si O O O O Si Si O O O O O Si Si O Si O O O O O Si Si Si O Si Si Si Si O O O O O O Si O O O O O O O O O O Si Si Si O O Si O O Si O O O Si O O O Hf O O Hf O O O Hf O O Hf O Hf Hf O O O O Hf Hf Hf O O O Hf Hf O O O O O O O Hf Hf Hf Hf O O Hf Hf O O O O Hf O O Hf Hf O Hf O Hf O O O Hf O O O O O O Hf O O O O O Pr O Eu Pr Eu O O O O O Eu O Eu O Eu O Eu O O O", "tags": "01001011111001110110111010011010100000000111001001101010000100000110111021211212122221222112111221122222221111111222111112112112121212122222121111111111111111111111", "positions_angstrom": [[6.782, 2.084, 7.258], [9.81, 8.71, 10.24], [2.41, 1.189, 8.056], [6.141, 0.869, 5.019], [8.369, 3.962, 11.714], [6.708, 7.78, 6.287], [2.497, 9.621, 16.066], [0.122, 1.027, 11.211], [9.932, 4.884, 9.478], [6.524, 8.045, 16.38], [4.394, 5.93, 9.936], [4.824, 8.987, 5.14], [7.979, 6.825, 6.705], [4.066, 3.336, 9.367], [6.811, 9.999, 12.078], [9.419, 6.274, 10.095], [10.348, 5.186, 7.94], [2.581, 0.319, 9.412], [8.716, 7.645, 9.628], [9.706, 1.882, 7.661], [1.478, 0.711, 10.462], [4.006, 4.054, 15.957], [8.806, 3.855, 10.109], [5.014, 4.557, 7.456], [4.782, 2.102, 10.145], [10.426, 5.354, 6.325], [1.465, 5.712, 5.873], [0.712, 4.018, 11.868], [2.286, 9.258, 9.013], [2.702, 5.34, 8.151], [0.822, 4.49, 10.279], [10.083, 3.88, 5.769], [0.492, 2.418, 11.985], [9.359, 0.531, 8.495], [7.016, 2.098, 5.646], [4.957, 0.007, 5.747], [5.346, 5.989, 5.197], [6.513, 0.741, 8.115], [1.21, 9.049, 7.779], [5.143, 7.518, 5.807], [9.977, 2.309, 6.114], [7.346, 7.948, 10.426], [10.362, 10.312, 12.256], [2.068, 8.669, 18.753], [9.336, 6.486, 5.83], [7.905, 10.429, 8.134], [3.956, 0.684, 10.082], [2.366, 6.455, 7.024], [0.948, 1.643, 5.78], [4.983, 2.509, 11.664], [6.169, 1.451, 9.527], [7.331, 5.355, 6.894], [0.784, 7.689, 12.25], [8.602, 1.874, 5.306], [1.79, 4.928, 12.618], [1.222, 7.476, 7.569], [6.362, 3.542, 5.245], [3.753, 7.246, 6.67], [2.174, 0.802, 6.46], [4.691, 7.784, 13.223], [5.979, 4.816, 6.175], [10.334, 9.829, 8.054], [5.356, 10.391, 7.344], [4.13, 4.898, 8.772], [1.809, 9.721, 6.431], [9.771, 4.581, 12.458], [7.284, 8.506, 11.976], [3.577, 0.885, 5.639], [9.478, 1.008, 10.052], [7.226, 5.005, 12.106], [10.14, 8.75, 11.851], [8.545, 7.534, 8.025], [7.537, 5.402, 21.856], [6.261, 8.931, 19.506], [2.285, 6.522, 22.153], [1.594, 1.98, 17.554], [2.015, 6.618, 15.461], [9.287, 1.27, 22.154], [7.77, 7.799, 17.442], [7.534, 7.929, 21.664], [9.725, 3.974, 18.816], [4.035, 3.938, 23.253], [4.027, 2.681, 21.67], [5.785, 7.894, 23.616], [2.284, 1.273, 22.154], [10.037, 3.823, 16.097], [5.787, 6.52, 22.148], [4.034, 9.187, 23.251], [2.288, 5.088, 23.683], [7.289, 8.976, 15.296], [4.389, 1.234, 17.354], [0.532, 7.928, 21.667], [4.33, 10.19, 15.866], [8.976, 9.601, 16.241], [5.465, 2.762, 16.322], [5.788, 5.086, 23.677], [0.533, 2.679, 21.672], [-0.093, 9.269, 17.699], [3.866, 5.942, 15.815], [5.786, 1.27, 22.153], [9.286, 2.643, 23.625], [2.283, 7.895, 23.622], [5.785, 10.334, 23.68], [2.286, 10.336, 23.681], [4.035, 0.156, 21.861], [7.535, 2.678, 21.669], [7.489, 5.532, 18.56], [7.456, 7.316, 19.498], [7.593, 0.009, 19.533], [3.092, 2.277, 18.651], [3.951, 5.421, 19.373], [10.24, 7.998, 15.53], [9.486, 6.511, 20.102], [0.535, 9.184, 23.252], [7.536, 9.183, 23.25], [9.286, 10.333, 23.681], [8.461, 5.67, 14.714], [3.759, 6.424, 17.729], [2.318, 4.059, 19.323], [1.427, 8.17, 16.789], [2.204, 6.41, 20.126], [7.536, 0.154, 21.863], [0.615, 5.072, 19.638], [6.657, 5.545, 13.941], [9.284, 7.892, 23.619], [0.228, 8.207, 19.5], [5.962, 1.165, 20.02], [7.537, 3.936, 23.25], [5.968, 6.603, 15.811], [9.284, 5.086, 23.679], [8.037, 0.183, 17.653], [0.536, 3.935, 23.256], [2.635, 0.982, 20.013], [5.784, 2.646, 23.621], [9.429, 0.891, 15.552], [0.536, 0.152, 21.862], [0.537, 5.4, 21.863], [2.284, 2.645, 23.626], [9.287, 6.519, 22.15], [4.027, 7.93, 21.667], [9.007, 1.415, 19.935], [4.034, 5.404, 21.862], [5.637, 6.36, 20.085], [0.438, 6.558, 18.11], [4.042, 9.533, 19.633], [3.779, 8.026, 11.956], [2.611, 6.515, 11.097], [7.207, 3.431, 19.409], [8.649, 2.861, 14.882], [4.567, 8.948, 14.305], [8.908, 8.95, 19.79], [7.348, 2.933, 16.996], [6.407, 3.68, 14.57], [6.308, 7.517, 12.852], [9.049, 5.582, 17.042], [4.482, 6.237, 13.81], [0.152, 6.384, 14.038], [8.789, 8.213, 12.611], [6.246, 1.403, 12.917], [8.158, 2.549, 12.474], [9.994, 1.925, 17.736], [5.336, 1.239, 14.967], [5.255, 8.872, 17.015], [4.849, 3.719, 18.606]]}, "notes_on_the_results": {"known_limit": "Where our DFT code holds a lanthanide's 4f shell in the core, it uses pslibrary's PAW files with an added f projector. That projector was set by agreement with VASP, so a repeat in VASP isn't wholly independent. "}, "run_times": ["melt and quench of 2 cells with the learned potential PET-MAD, 64 runs (164 atoms): 2,054 to 5,279 s each on 4 vCPUs (AMD EPYC, Intel Xeon).", "r²SCAN relaxation in VASP, 128 runs (164 atoms): 1,186 to 5,922 s each on 16 vCPUs (AMD EPYC, Intel Xeon).", "HSE06 single point in VASP, 4 runs (164 atoms): 1,214 to 2,394 s each on 16 vCPUs (AMD EPYC)."]}